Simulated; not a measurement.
{"series": "on several surfaces: AcOH replaces a surface OH with OAc, releasing H₂O", "what_changes": "the surface", "about": "These values are gathered from the members' own records, and the series may have further members that aren't given here. A pair of members is compared in the methods that have both. The methods disagree on it if two put it in opposite orders, each by more than any stated margin, and it's otherwise too close to tell if one is within that margin. Signs are counted likewise. A percentage is null where the mean size is within the margin. Agreement between methods doesn't show that they're right.", "quantities": [{"quantity": "the barrier from the lowest earlier minimum on the surface to the saddle, in eV", "methods_and_checks": ["Plane-wave PAW DFT on slabs in the DFT code, with no zero-point terms. A learned potential proposed the structures, r²SCAN+rVV10 converged them, and any other method is a single point on those. This sort of step hasn't been checked against measurements. Where 17 of our saddles' energies from the gas were set against experiments, mostly for small molecules on silicon and metals, r²SCAN+rVV10 was off by 0.38 eV on average (70% of their mean size), and too low in 16. On the same structures the error was 0.30 eV (55%) in rev-vdW-DF2, 0.28 eV (51%) in RPBE. RPBE has no dispersion term, so can put a state that dispersion binds, as it does a large adsorbed molecule, far too high. The methods' agreement is therefore also counted without it."], "members": [{"member": "hydroxylated anatase TiO₂(001), with 4.7 terminal OH per nm²", "note": "Only a later part of the step has a saddle."}, {"member": "hydroxylated bixbyite In₂O₃(111), with 3.4 bridging OH per nm²", "note": "A path with no barrier was found."}, {"member": "hydroxylated hexagonal La₂O₃(0001), with 10.0 OH per nm²", "note": "A path with no barrier was found."}, {"member": "hydroxylated rutile SnO₂(110), with 4.7 terminal OH and 4.7 bridging OH per nm²", "r²SCAN+rVV10": 0.94, "HSE06-D3(BJ)": 1.07, "rev-vdW-DF2": 0.99, "RPBE": 1.4, "ωB97M-V": 1.06}, {"member": "hydroxylated wurtzite ZnO(0001), with 5.6 bridging OH per nm²", "note": "A path with no barrier was found."}, {"member": "hydroxylated β-Ga₂O₃(010), with 5.8 terminal OH and 5.8 bridging OH per nm²", "r²SCAN+rVV10": 0.0, "HSE06-D3(BJ)": 0.0, "rev-vdW-DF2": 0.0, "RPBE": 0.02, "ωB97M-V": 0.02}], "agreement": {"margin": 0.03, "all methods but RPBE": {"on_each_member's_sign": {"agree": 1, "disagree": 0, "too_close_to_tell": 1}, "on_each_pair's_order": {"agree": 1, "disagree": 0}}, "all methods": {"on_each_member's_sign": {"agree": 1, "disagree": 0, "too_close_to_tell": 1}, "on_each_pair's_order": {"agree": 1, "disagree": 0}}, "HSE06-D3(BJ) against r²SCAN+rVV10": {"on_each_member's_sign": {"agree": 1, "disagree": 0, "too_close_to_tell": 1}, "on_each_pair's_order": {"agree": 1, "disagree": 0}, "mean_difference": 0.065, "mean_absolute_difference_as_percent_of_the_mean_size": 13.8, "mean_absolute_difference_in_changes_between_members_as_percent_of_their_mean_size": 13.8}, "rev-vdW-DF2 against r²SCAN+rVV10": {"on_each_member's_sign": {"agree": 1, "disagree": 0, "too_close_to_tell": 1}, "on_each_pair's_order": {"agree": 1, "disagree": 0}, "mean_difference": 0.025, "mean_absolute_difference_as_percent_of_the_mean_size": 5.3, "mean_absolute_difference_in_changes_between_members_as_percent_of_their_mean_size": 5.3}, "ωB97M-V against r²SCAN+rVV10": {"on_each_member's_sign": {"agree": 1, "disagree": 0, "too_close_to_tell": 1}, "on_each_pair's_order": {"agree": 1, "disagree": 0}, "mean_difference": 0.07, "mean_absolute_difference_as_percent_of_the_mean_size": 14.9, "mean_absolute_difference_in_changes_between_members_as_percent_of_their_mean_size": 10.6}, "RPBE against r²SCAN+rVV10": {"on_each_member's_sign": {"agree": 1, "disagree": 0, "too_close_to_tell": 1}, "on_each_pair's_order": {"agree": 1, "disagree": 0}, "mean_difference": 0.24, "mean_absolute_difference_as_percent_of_the_mean_size": 51.1, "mean_absolute_difference_in_changes_between_members_as_percent_of_their_mean_size": 46.8}}}, {"quantity": "the largest rise on the whole way from the reactants to the products, any desorption included, in eV"}, {"quantity": "the saddle's energy from the gas, in eV", "methods_and_checks": ["Plane-wave PAW DFT on slabs in the DFT code, with no zero-point terms. A learned potential proposed the structures, r²SCAN+rVV10 converged them, and any other method is a single point on those. This sort of step hasn't been checked against measurements. Where 17 of our saddles' energies from the gas were set against experiments, mostly for small molecules on silicon and metals, r²SCAN+rVV10 was off by 0.38 eV on average (70% of their mean size), and too low in 16. On the same structures the error was 0.30 eV (55%) in rev-vdW-DF2, 0.28 eV (51%) in RPBE. RPBE has no dispersion term, so can put a state that dispersion binds, as it does a large adsorbed molecule, far too high. The methods' agreement is therefore also counted without it."], "members": [{"member": "hydroxylated anatase TiO₂(001), with 4.7 terminal OH per nm²", "note": "Only a later part of the step has a saddle."}, {"member": "hydroxylated bixbyite In₂O₃(111), with 3.4 bridging OH per nm²", "note": "A path with no barrier was found."}, {"member": "hydroxylated hexagonal La₂O₃(0001), with 10.0 OH per nm²", "note": "A path with no barrier was found."}, {"member": "hydroxylated rutile SnO₂(110), with 4.7 terminal OH and 4.7 bridging OH per nm²", "r²SCAN+rVV10": 0.19, "HSE06-D3(BJ)": 0.31, "rev-vdW-DF2": 0.3, "RPBE": 1.3, "ωB97M-V": 0.35}, {"member": "hydroxylated wurtzite ZnO(0001), with 5.6 bridging OH per nm²", "note": "A path with no barrier was found."}, {"member": "hydroxylated β-Ga₂O₃(010), with 5.8 terminal OH and 5.8 bridging OH per nm²", "r²SCAN+rVV10": -1.37, "HSE06-D3(BJ)": -1.23, "rev-vdW-DF2": -1.13, "RPBE": -0.24, "ωB97M-V": -1.27}], "agreement": {"margin": 0.03, "all methods but RPBE": {"on_each_member's_sign": {"agree": 2, "disagree": 0}, "on_each_pair's_order": {"agree": 1, "disagree": 0}}, "all methods": {"on_each_member's_sign": {"agree": 2, "disagree": 0}, "on_each_pair's_order": {"agree": 1, "disagree": 0}}, "HSE06-D3(BJ) against r²SCAN+rVV10": {"on_each_member's_sign": {"agree": 2, "disagree": 0}, "on_each_pair's_order": {"agree": 1, "disagree": 0}, "mean_difference": 0.13, "mean_absolute_difference_as_percent_of_the_mean_size": 16.7, "mean_absolute_difference_in_changes_between_members_as_percent_of_their_mean_size": 1.3}, "rev-vdW-DF2 against r²SCAN+rVV10": {"on_each_member's_sign": {"agree": 2, "disagree": 0}, "on_each_pair's_order": {"agree": 1, "disagree": 0}, "mean_difference": 0.175, "mean_absolute_difference_as_percent_of_the_mean_size": 22.4, "mean_absolute_difference_in_changes_between_members_as_percent_of_their_mean_size": 8.3}, "ωB97M-V against r²SCAN+rVV10": {"on_each_member's_sign": {"agree": 2, "disagree": 0}, "on_each_pair's_order": {"agree": 1, "disagree": 0}, "mean_difference": 0.13, "mean_absolute_difference_as_percent_of_the_mean_size": 16.7, "mean_absolute_difference_in_changes_between_members_as_percent_of_their_mean_size": 3.8}, "RPBE against r²SCAN+rVV10": {"on_each_member's_sign": {"agree": 2, "disagree": 0}, "on_each_pair's_order": {"agree": 1, "disagree": 0}, "mean_difference": 1.12, "mean_absolute_difference_as_percent_of_the_mean_size": 143.6, "mean_absolute_difference_in_changes_between_members_as_percent_of_their_mean_size": 1.3}}}, {"quantity": "the adsorption energy, in eV", "methods_and_checks": ["Plane-wave PAW DFT on slabs in the DFT code, with no zero-point terms. A learned potential proposed the structures, r²SCAN+rVV10 converged them, and any other method is a single point on those. This sort of step hasn't been checked against measurements. Where 17 of our saddles' energies from the gas were set against experiments, mostly for small molecules on silicon and metals, r²SCAN+rVV10 was off by 0.38 eV on average (70% of their mean size), and too low in 16. On the same structures the error was 0.30 eV (55%) in rev-vdW-DF2, 0.28 eV (51%) in RPBE. RPBE has no dispersion term, so can put a state that dispersion binds, as it does a large adsorbed molecule, far too high. The methods' agreement is therefore also counted without it."], "members": [{"member": "hydroxylated anatase TiO₂(001), with 4.7 terminal OH per nm²", "note": "Its own record lists a doubt. Its path starts with one bond already parted, for which no saddle was located.", "r²SCAN+rVV10": -0.98, "HSE06-D3(BJ)": -0.96, "rev-vdW-DF2": -0.88, "RPBE": -0.3, "ωB97M-V": -0.86}, {"member": "hydroxylated bixbyite In₂O₃(111), with 3.4 bridging OH per nm²", "note": "Its own record lists a doubt.", "r²SCAN+rVV10": -1.24, "HSE06-D3(BJ)": -1.19, "rev-vdW-DF2": -1.04, "RPBE": -0.33, "ωB97M-V": -1.14}, {"member": "hydroxylated rutile SnO₂(110), with 4.7 terminal OH and 4.7 bridging OH per nm²", "r²SCAN+rVV10": -0.75, "HSE06-D3(BJ)": -0.76, "rev-vdW-DF2": -0.68, "RPBE": -0.1, "ωB97M-V": -0.71}, {"member": "hydroxylated β-Ga₂O₃(010), with 5.8 terminal OH and 5.8 bridging OH per nm²", "r²SCAN+rVV10": -1.37, "HSE06-D3(BJ)": -1.23, "rev-vdW-DF2": -1.13, "RPBE": -0.26, "ωB97M-V": -1.28}], "agreement": {"margin": 0.03, "all methods but RPBE": {"on_each_member's_sign": {"agree": 4, "disagree": 0}, "on_each_pair's_order": {"agree": 6, "disagree": 0}}, "all methods": {"on_each_member's_sign": {"agree": 4, "disagree": 0}, "on_each_pair's_order": {"agree": 3, "disagree": 2, "too_close_to_tell": 1}}, "HSE06-D3(BJ) against r²SCAN+rVV10": {"on_each_member's_sign": {"agree": 4, "disagree": 0}, "on_each_pair's_order": {"agree": 6, "disagree": 0}, "mean_difference": 0.05, "mean_absolute_difference_as_percent_of_the_mean_size": 5.1, "mean_absolute_difference_in_changes_between_members_as_percent_of_their_mean_size": 22.6}, "rev-vdW-DF2 against r²SCAN+rVV10": {"on_each_member's_sign": {"agree": 4, "disagree": 0}, "on_each_pair's_order": {"agree": 6, "disagree": 0}, "mean_difference": 0.153, "mean_absolute_difference_as_percent_of_the_mean_size": 14.1, "mean_absolute_difference_in_changes_between_members_as_percent_of_their_mean_size": 28.8}, "ωB97M-V against r²SCAN+rVV10": {"on_each_member's_sign": {"agree": 4, "disagree": 0}, "on_each_pair's_order": {"agree": 6, "disagree": 0}, "mean_difference": 0.0875, "mean_absolute_difference_as_percent_of_the_mean_size": 8.1, "mean_absolute_difference_in_changes_between_members_as_percent_of_their_mean_size": 11.8}, "RPBE against r²SCAN+rVV10": {"on_each_member's_sign": {"agree": 4, "disagree": 0}, "on_each_pair's_order": {"agree": 3, "disagree": 2, "too_close_to_tell": 1}, "mean_difference": 0.838, "mean_absolute_difference_as_percent_of_the_mean_size": 77.2, "mean_absolute_difference_in_changes_between_members_as_percent_of_their_mean_size": 75.9}}}, {"quantity": "the reaction energy, in eV"}]}